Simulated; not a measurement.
{"formula": "YbFeGe", "space_group": "C2/m", "property": "electric field gradients and quadrupole couplings", "method": {"name": "r²SCAN", "program": "dft", "known_error": "In our tests on 74 crystals, none a known magnet or with a U, 83 quadrupole couplings lay typically 10% from the measured ones, but small ones can be far off, and in four salts with nearly degenerate d orbitals Fe's Mössbauer splittings were mostly 1.6 to 3 times too large."}, "notes": ["The gradients are for atoms at rest. Vzz is the tensor's principal value of largest size. A coupling is the size of eQVzz/h, for the isotope's tabulated quadrupole moment Q (Stone, IAEA, INDC(NDS)-0833, 2021).", "Spin–orbit coupling is left out, which can move the gradients at and beside Yb. In our tests it moved some heavy elements' by next to nothing, and Bi's in Bi₂Se₃ by over half.", "The gradients are those of the magnetic state, whose order, uneven filling of the orbitals or slight distortion can give a site a gradient or an asymmetry that the structure's symmetry forbids. Where it makes a site's atoms differ, the largest is given. An NQR line leaves out the hyperfine field of that order, which would split it.", "The remaining notes are on the crystal's structure and ground state.", "A real form can lie above another if it is made at high pressure or temperature. DFT can also misrank two forms, as r²SCAN puts rutile above anatase, and hcp Co above bcc.", "r²SCAN binds trivalent Yb too weakly, by about 0.6 eV for each Yb atom beyond its usual error, and divalent YbCl₂ by 0.4, in our tests against measurement. It also puts Yb's filled 4f levels too high, which narrows the gap of a compound of divalent Yb or closes it. r²SCAN puts the magnetic metals Cr, Fe and Co too low in energy beside many of their compounds, so one that has been made can seem unstable, most of all where that element is among its competing phases.", "r²SCAN can give a metal moments that are too large, or that the real one lacks, and can choose the wrong order."], "caution": "Some of these results are doubtful; see the notes after them.", "values": {"sites": {"Yb": {"Vzz_1e21_V_per_m2": null}, "Fe": {"Vzz_1e21_V_per_m2": 4.54, "asymmetry": 0.66}, "Ge": {"Vzz_1e21_V_per_m2": 9.54, "asymmetry": 0.17, "Vzz_axis": "towards a neighbouring Ge", "isotope": "73Ge", "quadrupole_coupling_size_MHz": 45.2, "highest_NQR_line_MHz": 7.51}}}, "structure": {"cell": {"a": 10.568, "b": 3.874, "c": 6.975, "beta": 125.05}, "sites": [["Yb", "4i", 0.0631, 0, 0.2921], ["Fe", "4i", 0.2852, 0, 0.9237], ["Ge", "4i", 0.351, 0, 0.3261]], "relaxed_in": "r²SCAN", "starting_structure": "a calculated one from the Materials Project"}, "ground_state": {"method": "r²SCAN", "program": "dft", "energy_above_hull_meV_per_atom": 233, "magnetic_order": "antiferromagnetic"}, "notes_on_the_results": {"notes": ["In 10²¹ V/m², Vzz comes out as −8.29 (asymmetry 0.66) at Yb. That isn't given as a value, since the f shell may be partly filled, and this calculation can't be relied on for which of its orbitals are filled.", "By Löwdin's projections, Ge's p orbital along the axis of Vzz holds 0.94 electrons, and the two across it 1.11 each on average. These counts move charge from anions to cations, so they compare only between sites with like neighbours, and to about 0.03 electron. In our tests an imbalance of under 0.2 electron followed the gradient poorly.", "At Fe, a coarser mesh of k-points may change the gradient by up to a quarter, or by 0.04 × 10²¹ V/m² where it is small.", "The remaining notes are on the crystal's structure and ground state.", "Started from a learned potential's guess instead, DFT relaxes the crystal into another form, with space group C2/m and 18.79 Å³ per atom, which is 15 meV per atom lower.", "Another structure of this formula, one built by analogy in space group P4/nmm, lies 149 meV per atom below the crystal.", "Spin–orbit coupling takes the ground state's density of states at the Fermi level from 1.09 to 2.08 per eV per atom. So large a change may come from a sharp peak, and is then unreliable."]}, "run_times": {"this_property": ["r²SCAN single point with electric field gradients, 2 runs (12 atoms, spin-polarised): 69 s (450 k-points) and 2.5 min (960 k-points) on 16 vCPUs (AMD EPYC).", "r²SCAN single point (12 atoms, 450 k-points, spin-polarised): 92 s on 16 vCPUs (AMD EPYC).", "Together these used 83 vCPU-minutes."]}}